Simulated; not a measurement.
{"formula": "CsAlSi", "space_group": "P4/nmm", "property": "plasma frequency and Fermi velocity", "method": {"name": "r²SCAN+rVV10", "program": "The DFT code and BoltzTraP2 26.3.1", "known_error": "In our tests on 28 metals, its plasma frequencies missed the measured ones by 13% in the median and were mostly too high, most of all in the magnets Fe and FeSn, at 1.7 and 2.6 times the measured."}, "notes": ["The sums over the Fermi surface are at 300 K, without spin–orbit coupling. The plasma frequency is Drude's, unscreened. All electrons are taken to have one mean free path λ, which isn't calculated. Correlations that make electrons heavier are left out."], "caution": "Some of these results are doubtful; see the notes after them.", "structure": {"origin_choice": 2, "cell": {"a": 4.29, "c": 9.125}, "sites": [["Cs", "2c", 0.25, 0.25, 0.3541], ["Al", "2a", 0.75, 0.25, 0], ["Si", "2c", 0.25, 0.25, 0.8412]], "relaxed_in": "r²SCAN+rVV10", "starting_structure": "a calculated one from the Alexandria database"}, "values": {"plasma_frequency_eV": 2.06, "rms_fermi_velocity_1e5_m_per_s": 5.2, "resistivity_times_mean_free_path_1e-16_ohm_m2": 67.4, "lowest_plasma_frequency_eV": 0.35, "highest_plasma_frequency_eV": 2.51, "resistivity_times_mean_free_path_along_best_axis_1e-16_ohm_m2": 45.6, "resistivity_times_mean_free_path_along_worst_axis_1e-16_ohm_m2": null}, "ground_state": {"method": "r²SCAN+rVV10", "program": "dft", "energy_above_hull_meV_per_atom": 0, "magnetic_order": "none"}, "notes_on_the_results": {"notes": ["The plasma frequency is 2.51 eV in the ab plane and 0.35 along c, with a root mean square of 2.06. On their own k-mesh, these sums have 0.17 states per eV and atom at the Fermi level.", "The resistivity times λ is 45.6 × 10⁻¹⁶ Ω m² in the ab plane and 1600 along c, with a harmonic mean of 67.4. A product of over 999 isn't given as a value, since it is only rough, and the k-mesh's noise can make it far too low.", "These figures aren't quite converged: between the two densest k-meshes that were used, the lowest, the middle and the highest plasma frequency differ by 0.01, 0.09 and 0.09 eV, and their root mean square by 4%.", "A check of the slopes at some points suggests that the interpolation makes the plasma frequency about 5% too low.", "The remaining notes are on the crystal's structure and ground state.", "The crystal's relaxation moved far from the starting structure.", "The crystal's relaxation began in space group P2_1/m with 6 atoms in the primitive cell, and ended within 0.03 Å of the higher symmetry of space group P4/nmm.", "The crystal's strongest bonds, judged by their lengths, formed layers before its relaxation, and now form a three-dimensional network."]}, "run_times": {"this_property": ["r²SCAN+rVV10 single point with band energies (6 atoms, 294 k-points, bands at 92 k-points): 12 s on 4 vCPUs (Intel Xeon).", "r²SCAN+rVV10 single point with band energies, 12 runs (6 atoms, 294 k-points): from 5 s (bands at 216 k-points) to 36 s (bands at 3,315 k-points) on 16 vCPUs (Intel Xeon), summing to 3.4 min.", "BoltzTraP2, band interpolation and Boltzmann transport, 4 runs (6 atoms, 4 bands): from 3 s (92 irreducible k-points) to 11 s (1,397 irreducible k-points) on 4 vCPUs (Intel Xeon), summing to 23 s.", "BoltzTraP2, band interpolation and Boltzmann transport, 2 runs (6 atoms, 4 bands): 36 s (3,623 irreducible k-points) and 5.3 min (9,944 irreducible k-points) on 32 vCPUs.", "Together these used 4.1 vCPU-hours."]}}